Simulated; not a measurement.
{"formula": "NaHfO(PO4)", "space_group": "C2/c", "property": "relaxed structure and formation energy", "method": {"name": "r²SCAN", "program": "dft", "known_error": "On oxides and halides in our tests, it missed measured formation enthalpies by 0.07 eV per atom and volumes by 1% on average. Its competing phases and elements may have used any of our builds. Put on one zero, their energies agreed within 0.13 meV per atom in nine of ten, but about one magnetic run in fifty ended in another state."}, "notes": ["A learned potential took the relaxation's first steps, and DFT finished it. No distortion of lower symmetry was looked for, except any that an order of spins or orbitals brings, so the crystal may be unstable against one.", "The values with spin–orbit coupling rest on a further run, with no atom moved. All the others leave it out.", "The hull is built from a list of measured and predicted phases of these elements, in the same method. Most of those were relaxed by a learned potential and then loosely by DFT, which in a few left the potential's cell as it was.", "In our tests the cohesive energies of 22 transition metals missed by 0.4 eV per atom on average, and a compound carries its elements' errors in proportion.", "A label such as O1 counts that element's sites, in the structure's order.", "The formation energy is relative to bcc Na, hcp Hf, black P (measured enthalpies usually start from red P or else from white P, which lies higher) and O₂ molecules.", "Our list of phases has no other structure of this formula, so none was compared.", "The gap in r²SCAN is typically 20 to 30% too narrow, by our tests."], "values": {"formation_energy_eV_per_atom": -2.965, "energy_above_hull_meV_per_atom": 17, "cohesive_energy_eV_per_atom": 6.09, "band_gap_eV": 5.18, "gap_is_direct": false, "least_direct_gap_eV": 5.2, "density_g_per_cm3": 5.14, "volume_Å3_per_atom": 12.62, "magnetic_order": "none", "formation_energy_with_spin_orbit_eV_per_atom": -2.964, "band_gap_with_spin_orbit_eV": 5.15, "least_direct_gap_with_spin_orbit_eV": 5.17, "dimensions_of_bonding": 3, "is_polar": false, "nearest_neighbours_Å": {"P–O": 1.54, "Hf–O": 1.98, "Na–O": 2.19}, "neighbours": {"Na": "7 O at 2.19 to 2.80 Å", "Hf": "6 O (2 at 1.98, 2 at 2.12 and 2 at 2.14 Å) [HfO₆ octahedron]", "P": "4 O at 1.54 Å", "O1": "2 Hf at 1.98 Å (139° apart) and 1 Na at 2.19 Å", "O2": "1 P at 1.54 Å, 1 Hf at 2.14 Å (P–O–Hf 133°) and 2 Na at 2.64 and 2.80 Å", "O3": "1 P at 1.54 Å, 1 Hf at 2.12 Å (P–O–Hf 145°) and 1 Na at 2.40 Å"}, "shortest_distances_of_other_pairs_Å": {"Na–P": 2.99, "Na–Hf": 3.43, "Hf–Hf": 3.72}, "lowest_mixture_of_other_formulas": [{"formula": "NaHf2(PO4)3", "space_group": "R-3c", "share_of_atoms": 0.45, "formation_energy_eV_per_atom": -2.977, "structure_is_from": "the Materials Project"}, {"formula": "Na4P2O7", "space_group": "P2_12_12_1", "share_of_atoms": 0.325, "formation_energy_eV_per_atom": -2.422, "structure_is_from": "the Materials Project"}, {"formula": "HfO2", "space_group": "P2_1/c", "share_of_atoms": 0.225, "formation_energy_eV_per_atom": -3.802, "structure_is_from": "the Materials Project"}], "energy_above_that_mixture_meV_per_atom": 17}, "structure": {"cell": {"a": 6.913, "b": 8.696, "c": 7.433, "beta": 115.38}, "sites": [["Na", "4e", 0, 0.3312, 0.25], ["Hf", "4a", 0, 0, 0], ["P", "4e", 0, 0.6754, 0.25], ["O", "4e", 0, 0.0799, 0.25], ["O", "8f", 0.0874, 0.2228, 0.6312], ["O", "8f", 0.176, 0.4315, 0.8941]], "relaxed_in": "r²SCAN", "before_relaxation": {"source": "a calculated one from the Alexandria database", "space_group": "C2/c", "cell": {"a": 7.05, "b": 8.741, "c": 7.512, "beta": 115.8}, "sites": [["Na", "4e", 0, 0.3293, 0.25], ["Hf", "4a", 0, 0, 0], ["P", "4e", 0, 0.6735, 0.25], ["O", "4e", 0, 0.0768, 0.25], ["O", "8f", 0.0785, 0.2246, 0.6255], ["O", "8f", 0.1785, 0.434, 0.8888]]}}, "notes_on_the_results": {"notes": ["Through its 7 O, Na shares edges with 2 Na, 4 Hf and 1 P, and corners with 4 P. Through its 6 O, Hf shares edges with 4 Na, and corners with 2 Hf (Hf–O–Hf 139°) and 4 P. Through its 4 O, P shares an edge with 1 Na, and corners with 4 Na and 4 Hf.", "No moments survive from a start with parallel spins.", "The band gap is indirect, from a point near k = (0.61, 0, 0) to Γ. The least direct gap lies at Γ. Here k is in the reciprocal axes of the conventional cell."]}, "run_times": {"relaxation_and_ground_state": ["The learned potential PET-MAD, first guess at the structure, which DFT may not use (16 atoms): 18 s on 4 vCPUs (Intel Xeon).", "r²SCAN single point, 3 runs (16 atoms): from 7 s (36 k-points) to 21 s (180 k-points) on 4 vCPUs (Intel Xeon), summing to 40 s.", "r²SCAN relaxation (16 atoms, 48 k-points, 5 steps): 8 s on 16 vCPUs (Intel Xeon).", "r²SCAN single point with band energies (16 atoms, 48 k-points, bands at 107 k-points): 14 s on 16 vCPUs (Intel Xeon).", "r²SCAN single point with band energies (16 atoms, 48 k-points, bands at 15 k-points): 10 s on 4 vCPUs (Intel Xeon).", "r²SCAN+SOC single point with band energies (16 atoms, 36 k-points, bands at 12 k-points): 15 s on 16 vCPUs (Intel Xeon).", "Together these used 14 vCPU-minutes."]}}